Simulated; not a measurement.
{"formula": "LaEu2PdPt2Pb3", "space_group": "Amm2", "property": "Mössbauer parameters", "of": {"nucleus": "151Eu"}, "method": {"name": "r²SCAN", "program": "dft", "known_error": "In our tests its isomer shifts missed 26 measured ones by 1.3 mm/s on average, of a range of 14."}, "notes": ["The parameters are for atoms at rest. Velocities are for the γ ray of 21.54 keV. The coupling is eQVzz, for the ground level's tabulated quadrupole moment Q of +903 mb (Stone, IAEA, INDC(NDS)-0833, 2021).", "The isomer shift is against EuF₃, from the density at the nucleus by a straight line that is fitted to the measured shifts of 26 sites. It spreads the shifts of Eu(II) about half as widely again as they are measured. For Eu(III) it has held only in oxides and a fluoride. Beside Cl and Br, r²SCAN left that ion partly divalent, and its shift 4 mm/s too low. We haven't compared this nucleus's calculated couplings with measured ones.", "Spin–orbit coupling is left out, which can move the gradients at and beside Eu, Pt and Pb. In our tests it moved some heavy elements' by next to nothing, and Bi's in Bi₂Se₃ by over half.", "The gradients are those of the magnetic state, whose order, uneven filling of the orbitals or slight distortion can give a site a gradient or an asymmetry that the structure's symmetry forbids.", "In a metal, Eu that is really trivalent or of intermediate valence can come out too nearly divalent, with a shift that is several mm/s too low.", "The remaining notes are on the crystal's structure and ground state.", "r²SCAN puts Eu's filled 4f levels too high, which narrows the gap of a compound of divalent Eu or closes it, and its volume can be 5% too small.", "r²SCAN can choose the wrong magnetic order in a metal."], "structure": {"cell": {"a": 4.071, "b": 13.661, "c": 7.96}, "sites": [["La", "2a", 0, 0, 0], ["Eu", "4d", 0, 0.2052, 0.3799], ["Pd", "2a", 0, 0, 0.592], ["Pt", "4e", 0.5, 0.1613, 0.0801], ["Pb", "2b", 0.5, 0, 0.3354], ["Pb", "4e", 0.5, 0.1317, 0.7109]], "relaxed_in": "r²SCAN", "starting_structure": "a calculated one from the Open Quantum Materials Database"}, "values": {"sites": {"Eu": {"isomer_shift_mm_per_s": -7.8, "quadrupole_coupling_mm_per_s": 6.02, "Vzz_1e21_V_per_m2": 4.79, "asymmetry": 0.07, "Vzz_axis": "towards a neighbouring Pd"}}}, "ground_state": {"method": "r²SCAN", "program": "dft", "energy_above_hull_meV_per_atom": 0, "magnetic_order": "antiferromagnetic"}, "notes_on_the_results": {"notes": ["No hyperfine field is given, since in our tests at Eu and Gd its contact part was 3 to 8 times the whole measured field."]}, "run_times": {"this_property": ["r²SCAN single point with electric field gradients, 2 runs (18 atoms, spin-polarised): 1.8 min (210 k-points) and 3.3 min (432 k-points) on 16 vCPUs (Intel Xeon)."]}}